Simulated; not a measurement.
{"formula": "Gd2FeC2", "space_group": "C2/m", "property": "band gap", "method": {"name": "HSE06, without phonons or spin–orbit coupling", "program": "dft", "known_error": "In our tests HSE06 closed several narrow gaps, of up to 0.3 eV, and an optical one of 0.75 eV. A zero can also be false where the real crystal has a lower symmetry."}, "notes": ["The remaining notes are on the crystal's structure and ground state.", "r²SCAN puts the magnetic metals Cr, Fe and Co too low in energy beside many of their compounds, so one that has been made can seem unstable, most of all where that element is among its competing phases.", "A non-collinear magnetic order, of which none was calculated, may be lower.", "r²SCAN can give a metal moments that are too large, or that the real one lacks, and can choose the wrong order."], "caution": "The crystal's structure or ground state is in some doubt; see the notes after the results.", "structure": {"cell": {"a": 10.978, "b": 5.151, "c": 6.701, "beta": 121.11}, "sites": [["Gd", "4i", 0.0394, 0, 0.2835], ["Gd", "4i", 0.3168, 0, 0.8841], ["Fe", "4i", 0.3708, 0, 0.3711], ["C", "4i", 0.185, 0, 0.1124], ["C", "4i", 0.4859, 0, 0.7032]], "relaxed_in": "r²SCAN", "starting_structure": "a calculated one, made by putting other elements into a structure from the Materials Project or the Crystallography Open Database and relaxing it with the learned potential PET-OMat"}, "values": {"band_gap_eV": 0.0}, "ground_state": {"method": "r²SCAN", "program": "dft", "energy_above_hull_meV_per_atom": 28, "band_gap_eV": 0.0, "magnetic_order": "antiferromagnetic"}, "notes_on_the_results": {"notes": ["The remaining notes are on the crystal's structure and ground state.", "In its magnetic order, a distortion shifts atoms by up to 0.02 Å, which is averaged out in the structure that is given."]}, "run_times": {"this_property": ["HSE06 single point with band energies (20 atoms, 54 k-points, bands at 10 k-points, spin-polarised): 2.5 min on 16 vCPUs (Intel Xeon).", "HSE06 single point with band energies (20 atoms, 54 k-points, bands at 10 k-points, spin-polarised): 3.7 min on 32 vCPUs (Intel Xeon).", "PBEsol+U single point, 2 runs (20 atoms, 15 k-points, spin-polarised): 18 to 28 s each on 4 vCPUs (Intel Xeon).", "PBEsol+U search for the lowest filling of the orbitals (20 atoms, 15 k-points, spin-polarised, light settings): 3.8 min on 4 vCPUs (Intel Xeon).", "Together these used 2.9 vCPU-hours."]}}